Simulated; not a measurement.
{"formula": "BiNiO3", "space_group": "R-3", "property": "orbital make-up of the electronic states", "method": {"name": "r²SCAN+U (U = 2.4 eV on Ni), with Löwdin's projections of the states", "program": "our DFT code", "known_error": "In our tests on eleven compounds of Cr to Ni, VASP's U, which acts on other orbitals than our DFT code's, gave the d states 1 to 9 points more of the valence edge, in one made the lowest empty state another band's, and moved the d states' centre up by up to 0.4 eV and the anion's p down by up to 0.6 in the five where those were compared, while another choice of orbitals often changes a share by 10 to 60% of itself."}, "notes": ["Our DFT code projects the states on free atoms' orbitals, made orthogonal by Löwdin's method, and our own script averages over energy, so counts and shares are approximate.", "A shell's centre is the mean energy of the middle 80% of its filled states, over all its element's atoms, and its marks are the means around their 10% and 90% points. Its count includes its share of the bonds, so a formally empty shell has one too.", "What a shell has below the lowest energy that is counted, as in the 2s bands of N, O and F, is left out, so its count can be short.", "Energies are from the Fermi level, and states are counted down to −12 eV, or −17 for Bi 6s. A shell may have gaps between its marks, so its centre is a mean and needn't be a level. Weight in a distant band can pull a mark far out, and the centre too.", "The U lowers the filled states of the shell that it acts on and raises the empty ones, so these figures depend on its size.", "Densities of states are of both spins, and are converged to about 5%, except beside narrow peaks and in dips. Those at the Fermi level are averaged over about 0.1 eV, so beside a steep edge they take in its tail.", "The rest of the states lies in shells that aren't named, such as most elements' outer s, or in no orbital, as between the atoms. Most metals' empty p shells aren't projected on, so their neighbours' counts and shares take in part of that weight.", "These states are calculated without spin–orbit coupling, which would split Bi 6p.", "The remaining notes are on the crystal's structure and ground state.", "r²SCAN+U can choose the wrong magnetic order, or give one to a crystal that really has none."], "caution": "The crystal's structure or ground state is in some doubt; see the notes after the results.", "structure": {"cell": {"a": 5.495, "c": 14.406}, "sites": [["Bi", "6c", 0, 0, 0.1351], ["Ni", "6c", 0, 0, 0.3473], ["O", "18f", 0.0235, 0.3037, 0.2541]], "relaxed_in": "r²SCAN+U (U = 2.4 eV on Ni)", "starting_structure": "a calculated one from the Open Quantum Materials Database"}, "values": {"filled_shells": {"Bi 6s": {"electrons_per_atom": 1.5, "centre_eV": -9.16, "lower_mark_eV": -10.6, "upper_mark_eV": -1.1}, "Bi 6p": {"electrons_per_atom": 1.2, "centre_eV": -4.91, "lower_mark_eV": -6.4, "upper_mark_eV": -2.5}, "Ni 3d": {"electrons_per_atom": 8.2, "centre_eV": -3.44, "lower_mark_eV": -5.8, "upper_mark_eV": -1.8}, "O 2p": {"electrons_per_atom": 5.0, "centre_eV": -3.56, "lower_mark_eV": -6.4, "upper_mark_eV": -1.3}}, "states_at_the_fermi_level_per_eV_per_atom": 0.27, "mean_states_per_eV_per_atom_in_ranges_from_the_fermi_level": {"−1.5 to 0 eV": 0.33, "−0.3 to 0 eV": 0.32, "0 to 0.3 eV": 0.13, "0 to 1.5 eV": 0.13}, "shares_at_the_fermi_level_percent": {"O 2p": 66, "Bi 6s": 21, "Ni 3d": 11, "the rest": 2}, "states_at_the_fermi_level_per_eV_per_atom_of_its_element": {"Bi 6s": 0.27, "Bi 6p": 0.005, "Ni 3d": 0.14, "O 2p": 0.29}}, "ground_state": {"method": "r²SCAN+U", "program": "our DFT code", "energy_above_hull_meV_per_atom": 143, "magnetic_order": "ferromagnetic", "kind_of_order_is_decided_in_this_method": false}, "notes_on_the_results": {"notes": ["Within 1.5 eV of the Fermi level the density of states, per eV and atom and averaged over about 0.1 eV, is highest (0.46) at −0.90 eV. Within 1.5 eV of the Fermi level it is lowest (0.000) at the upper end of that range.", "The remaining notes are on the crystal's structure and ground state.", "Another structure of this formula, one from the Materials Project in space group P2_1/m, lies 110 meV per atom below the crystal.", "The magnetic order is undecided, since the lowest states are too close to rank with confidence.", "The electrons with a U may settle in several states, and this is the lowest that a search found in this cell.", "The crystal comes out as a metal with its U, which suits insulators: a U favours moments, and an order of charges or orbitals that would open a gap can be missed."]}, "run_times": {"this_property": ["Our DFT code, r²SCAN+U single point with density of states (10 atoms, 8×8×8 k-mesh, 15×15×15 k-mesh for the density of states, spin-polarised): 56 s on 16 vCPUs (AMD EPYC)."]}}